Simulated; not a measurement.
{"formula": "CaCo", "space_group": "R-3m", "property": "electric field gradients and quadrupole couplings", "method": {"name": "r²SCAN+rVV10", "program": "dft", "known_error": "In our tests on 74 crystals, none a known magnet or with a U, 83 quadrupole couplings lay typically 10% from the measured ones, but small ones can be far off, and in four salts with nearly degenerate d orbitals Fe's Mössbauer splittings were mostly 1.6 to 3 times too large."}, "notes": ["The gradients are for atoms at rest. Vzz is the tensor's principal value of largest size. A coupling is the size of eQVzz/h, for the isotope's tabulated quadrupole moment Q (Stone, IAEA, INDC(NDS)-0833, 2021).", "The gradients are those of the magnetic state, whose order, uneven filling of the orbitals or slight distortion can give a site a gradient or an asymmetry that the structure's symmetry forbids. Where it makes a site's atoms differ, the largest is given. An NQR line leaves out the hyperfine field of that order, which would split it.", "The remaining notes are on the crystal's structure and ground state.", "r²SCAN puts the magnetic metals Cr, Fe and Co too low in energy beside many of their compounds, so one that has been made can seem unstable, most of all where that element is among its competing phases.", "r²SCAN+rVV10 can give a metal moments that are too large, or that the real one lacks, and can choose the wrong order."], "caution": "Some of these results are doubtful; see the notes after them.", "values": {"sites": {"Ca": {"Vzz_1e21_V_per_m2": -0.72, "asymmetry": 0.0, "isotope": "43Ca", "quadrupole_coupling_size_MHz": 0.71, "highest_NQR_line_MHz": 0.152}, "Co": {"Vzz_1e21_V_per_m2": 0.43, "asymmetry": 0.0, "Vzz_axis": "along c", "isotope": "59Co", "quadrupole_coupling_size_MHz": 4.4, "highest_NQR_line_MHz": 0.944}}}, "structure": {"cell": {"a": 3.866, "c": 22.974}, "sites": [["Ca", "6c", 0, 0, 0.0879], ["Co", "6c", 0, 0, 0.333]], "relaxed_in": "r²SCAN+rVV10", "starting_structure": "a calculated one from the Alexandria database"}, "ground_state": {"method": "r²SCAN+rVV10", "program": "dft", "energy_above_hull_meV_per_atom": 114, "magnetic_order": "antiferromagnetic"}, "notes_on_the_results": {"notes": ["By Löwdin's projections, Co's d orbitals hold 7.87 electrons, and dxy + dx²−y² − (dxz + dyz)/2 − dz² is −0.08, with z along the axis of Vzz. These counts move charge from anions to cations, so they compare only between sites with like neighbours, and to about 0.03 electron. A positive imbalance makes Vzz more positive, but uneven p orbitals, which aren't counted, often outweigh it.", "At Ca, a coarser mesh of k-points may change the gradient by up to a quarter, or by 0.04 × 10²¹ V/m² where it is small.", "The remaining notes are on the crystal's structure and ground state.", "Against the structure on which the magnetic orders were first compared, the lowest one's relaxation strains the crystal by up to 2.9%."]}, "run_times": {"this_property": ["r²SCAN+rVV10 single point with electric field gradients, 2 runs (8 atoms, spin-polarised): 27 s (1,323 k-points) and 37 s (2,312 k-points) on 16 vCPUs (AMD EPYC).", "r²SCAN+rVV10 single point (8 atoms, 1,323 k-points, spin-polarised): 28 s on 16 vCPUs (AMD EPYC).", "Together these used 25 vCPU-minutes."]}}